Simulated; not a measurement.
{"formula": "KCr2Se4", "space_group": "P2/m", "property": "band gap", "method": {"name": "HSE06, without phonons or spin–orbit coupling", "program": "dft", "known_error": "In our tests HSE06 left no gap in two magnets that are measured to have one of about 1 eV or more."}, "notes": ["The calculation keeps the crystal's symmetry, so it could miss a gap that needs orbitals or charges to order, or atoms to pair.", "The remaining notes are on the crystal's structure and ground state.", "Without a U, r²SCAN+rVV10 can turn an insulating sulfide or selenide with moments into a metal, as r²SCAN did GaV₄S₈ in our tests, though most such metals had no gap in HSE06 either.", "r²SCAN+rVV10 can give a metal moments that are too large, or that the real one lacks, and can choose the wrong order."], "caution": "The crystal's structure or ground state is in some doubt; see the notes after the results.", "values": {"band_gap_eV": 0.0}, "structure": {"cell": {"a": 6.106, "b": 3.623, "c": 7.938, "beta": 90.81}, "sites": [["K", "1a", 0, 0, 0], ["Cr", "1c", 0, 0, 0.5], ["Cr", "1h", 0.5, 0.5, 0.5], ["Se", "2m", 0.3413, 0, 0.6828], ["Se", "2n", 0.1614, 0.5, 0.3192]], "relaxed_in": "r²SCAN+rVV10", "starting_structure": "a calculated one, made by putting other elements into a structure from the Materials Project or the Crystallography Open Database and relaxing it with the learned potential PET-OMat"}, "ground_state": {"method": "r²SCAN+rVV10", "program": "dft", "energy_above_hull_meV_per_atom": 26, "band_gap_eV": 0.0, "magnetic_order": "ferromagnetic", "kind_of_order_is_decided_in_this_method": false}, "notes_on_the_results": {"notes": ["Neither spin has a gap at the Fermi level in HSE06.", "The remaining notes are on the crystal's structure and ground state.", "The magnetic order is undecided, since the lowest states are too close to rank with confidence."]}, "run_times": {"this_property": ["HSE06 single point with band energies, 2 runs (7 atoms, 96 k-points, bands at 8 k-points, spin-polarised): 34 to 95 s each on 16 vCPUs.", "PBEsol+U single point, 6 runs (7 atoms, 18 k-points, spin-polarised): 5 to 10 s each on 4 vCPUs (Intel Xeon), summing to 45 s.", "PBEsol+U search for the lowest filling of the orbitals (7 atoms, 18 k-points, spin-polarised, light settings): 12 s on 4 vCPUs (Intel Xeon).", "Together these used 38 vCPU-minutes."]}}